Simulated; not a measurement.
{"formula": "SrCo2AsP", "space_group": "I4mm", "property": "electric field gradients and quadrupole couplings", "method": {"name": "r²SCAN", "program": "dft", "known_error": "In our tests on 74 crystals, none a known magnet or with a U, 83 quadrupole couplings lay typically 10% from the measured ones, but small ones can be far off, and in four salts with nearly degenerate d orbitals Fe's Mössbauer splittings were mostly 1.6 to 3 times too large."}, "notes": ["The gradients are for atoms at rest. Vzz is the tensor's principal value of largest size. A coupling is the size of eQVzz/h, for the isotope's tabulated quadrupole moment Q (Stone, IAEA, INDC(NDS)-0833, 2021).", "The gradients are those of the magnetic state, whose order, uneven filling of the orbitals or slight distortion can give a site a gradient or an asymmetry that the structure's symmetry forbids. Where it makes a site's atoms differ, the largest is given. An NQR line leaves out the hyperfine field of that order, which would split it.", "The remaining notes are on the crystal's structure and ground state.", "r²SCAN puts the magnetic metals Cr, Fe and Co too low in energy beside many of their compounds, so one that has been made can seem unstable, most of all where that element is among its competing phases.", "r²SCAN can give a metal moments that are too large, or that the real one lacks, and can choose the wrong order."], "caution": "Some of these results are doubtful; see the notes after them.", "structure": {"cell": {"a": 3.867, "c": 11.555}, "sites": [["Sr", "2a", 0, 0, 0], ["Co", "4b", 0, 0.5, 0.2399], ["As", "2a", 0, 0, 0.3497], ["P", "2a", 0, 0, 0.6516]], "relaxed_in": "r²SCAN", "starting_structure": "a calculated one from the Open Quantum Materials Database"}, "values": {"sites": {"Sr": {"Vzz_1e21_V_per_m2": -2.62, "asymmetry": 0.0, "isotope": "87Sr", "quadrupole_coupling_size_MHz": 19.3, "highest_NQR_line_MHz": 3.22}, "Co": {"Vzz_1e21_V_per_m2": -1.42, "asymmetry": 0.53, "isotope": "59Co", "quadrupole_coupling_size_MHz": 14.4, "highest_NQR_line_MHz": 3.0}, "As": {"Vzz_1e21_V_per_m2": 1.12, "asymmetry": 0.0, "Vzz_axis": "along c", "isotope": "75As", "quadrupole_coupling_size_MHz": 8.4, "highest_NQR_line_MHz": 4.2}, "P": {"Vzz_1e21_V_per_m2": 1.63, "asymmetry": 0.0}}}, "ground_state": {"method": "r²SCAN", "program": "dft", "energy_above_hull_meV_per_atom": 63, "magnetic_order": "ferromagnetic", "kind_of_order_is_decided_in_this_method": false}, "notes_on_the_results": {"notes": ["By Löwdin's projections, As's p orbital along the axis of Vzz holds 1.25 electrons, and the two across it 1.28 each on average. These counts move charge from anions to cations, so they compare only between sites with like neighbours, and to about 0.03 electron. In our tests an imbalance of under 0.2 electron followed the gradient poorly.", "At Sr, Co and P, a coarser mesh of k-points may change the gradient by up to a quarter, or by 0.04 × 10²¹ V/m² where it is small.", "The remaining notes are on the crystal's structure and ground state.", "The magnetic order is undecided, since the lowest states are too close to rank with confidence."]}, "run_times": {"this_property": ["r²SCAN single point with electric field gradients (5 atoms, 4,608 k-points, spin-polarised): 54 s on 16 vCPUs (AMD EPYC).", "r²SCAN single point with electric field gradients (5 atoms, 2,304 k-points, spin-polarised): 1.9 min on 4 vCPUs (AMD EPYC).", "r²SCAN single point (5 atoms, 1,200 k-points, spin-polarised): 58 s on 4 vCPUs (AMD EPYC).", "Together these used 26 vCPU-minutes."]}}